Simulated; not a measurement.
{"formula": "Hf5Fe4In", "space_group": "P4/mmm", "property": "electric field gradients and quadrupole couplings", "method": {"name": "r²SCAN", "program": "dft", "known_error": "In our tests on 74 crystals, none a known magnet or with a U, 83 quadrupole couplings lay typically 10% from the measured ones, but small ones can be far off, and in four salts with nearly degenerate d orbitals Fe's Mössbauer splittings were mostly 1.6 to 3 times too large."}, "notes": ["The gradients are for atoms at rest. Vzz is the tensor's principal value of largest size. A coupling is the size of eQVzz/h, for the isotope's tabulated quadrupole moment Q (Stone, IAEA, INDC(NDS)-0833, 2021). A site's number counts its element's sites in the structure's order.", "Spin–orbit coupling is left out, which can move the gradients at and beside Hf and In. In our tests it moved some heavy elements' by next to nothing, and Bi's in Bi₂Se₃ by over half.", "The gradients are those of the magnetic state, whose order, uneven filling of the orbitals or slight distortion can give a site a gradient or an asymmetry that the structure's symmetry forbids. Where it makes a site's atoms differ, the largest is given. An NQR line leaves out the hyperfine field of that order, which would split it.", "The remaining notes are on the crystal's structure and ground state.", "r²SCAN puts the magnetic metals Cr, Fe and Co too low in energy beside many of their compounds, so one that has been made can seem unstable, most of all where that element is among its competing phases.", "r²SCAN can give a metal moments that are too large, or that the real one lacks, and can choose the wrong order."], "caution": "Some of these results are doubtful; see the notes after them.", "structure": {"cell": {"a": 3.16, "c": 16.837}, "sites": [["Hf", "1a", 0, 0, 0], ["Hf", "2g", 0, 0, 0.186], ["Hf", "2g", 0, 0, 0.3719], ["Fe", "2h", 0.5, 0.5, 0.0938], ["Fe", "2h", 0.5, 0.5, 0.2836], ["In", "1d", 0.5, 0.5, 0.5]], "relaxed_in": "r²SCAN", "starting_structure": "a calculated one from the Alexandria database"}, "values": {"sites": {"Hf1": {"Vzz_1e21_V_per_m2": 3.07, "asymmetry": 0.19, "isotope": "177Hf", "quadrupole_coupling_size_MHz": 250, "highest_NQR_line_MHz": 53.4}, "Hf2": {"Vzz_1e21_V_per_m2": 4.5, "asymmetry": 0.84, "isotope": "177Hf", "quadrupole_coupling_size_MHz": 367, "highest_NQR_line_MHz": 72.7}, "Hf3": {"Vzz_1e21_V_per_m2": 11.6, "asymmetry": 0.16, "isotope": "177Hf", "quadrupole_coupling_size_MHz": 947, "highest_NQR_line_MHz": 202}, "Fe1": {"Vzz_1e21_V_per_m2": -0.35, "asymmetry": 0.54}, "Fe2": {"Vzz_1e21_V_per_m2": 1.19, "asymmetry": 0.26}, "In": {"Vzz_1e21_V_per_m2": -3.72, "asymmetry": 0.14, "Vzz_axis": "along c", "isotope": "115In", "quadrupole_coupling_size_MHz": 69.4, "highest_NQR_line_MHz": 11.6}}}, "ground_state": {"method": "r²SCAN", "program": "dft", "energy_above_hull_meV_per_atom": 85, "magnetic_order": "antiferromagnetic"}, "notes_on_the_results": {"notes": ["By Löwdin's projections, In's p orbital along the axis of Vzz holds 0.92 electrons, and the two across it 0.79 each on average. These counts move charge from anions to cations, so they compare only between sites with like neighbours, and to about 0.03 electron. In our tests an imbalance of under 0.2 electron followed the gradient poorly.", "At Hf1, Hf2, Hf3, Fe1 and Fe2, a coarser mesh of k-points may change the gradient by up to a quarter, or by 0.04 × 10²¹ V/m² where it is small.", "Where the asymmetry is near 1, Vzz's sign and axis say little.", "The remaining notes are on the crystal's structure and ground state.", "In its magnetic order, a distortion strains the crystal by up to 0.9%, which is averaged out in the structure that is given."]}, "run_times": {"this_property": ["r²SCAN single point with electric field gradients, 2 runs (20 atoms, spin-polarised): 84 s (264 k-points) and 2.4 min (576 k-points) on 16 vCPUs (AMD EPYC).", "r²SCAN single point (20 atoms, 256 k-points, spin-polarised): 96 s on 16 vCPUs (AMD EPYC).", "Together these used 86 vCPU-minutes."]}}